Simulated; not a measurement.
{"formula": "YScSe3", "space_group": "R3c", "property": "refractive index and optical absorption", "method": {"name": "r²SCAN+rVV10 by independent particles, moved to HSE06's gap, without excitons, local fields, phonons or spin–orbit coupling", "program": "dft", "known_error": "In our tests on 54 crystals with direct gaps over 1.2 eV, it missed the refractive index measured below the gap by 3% on average, while Abbe numbers were about a quarter too high, and absorption near the edge was often only half the measured."}, "notes": ["The onsets share the error of HSE06's gap. In our tests on 150 semiconductors to which it gave 1 to 4 eV, HSE06 missed the measured gap by 0.3 eV on average, and was up to about 1 eV too narrow in ionic ones.", "The remaining notes are on the crystal's structure and ground state.", "The gap in r²SCAN+rVV10 is typically 20 to 30% too narrow, by our tests."], "caution": "Some of these results are doubtful; see the notes after them.", "values": {"refractive_index_at_long_wavelengths": 2.67, "electronic_permittivity": 7.11, "refractive_index_at_589_nm": 2.98, "refractive_index_at_589_nm_by_polarisation": {"across c": 2.97, "along c": 3.0}, "birefringence_at_long_wavelengths": 0.0, "birefringence_at_589_nm": 0.03, "abbe_number": null, "onset_of_direct_absorption_at_1_per_μm_eV": 2.58, "onset_above_band_gap_eV": 0.18, "onset_of_direct_absorption_at_10_per_μm_eV": 2.85, "direct_absorption_at_589_nm_per_μm": 0, "efficiency_of_an_ideal_solar_cell_0.5_μm_thick_by_direct_absorption_percent": 10.3}, "structure": {"cell": {"a": 6.95, "c": 18.722}, "sites": [["Y", "6a", 0, 0, 0], ["Sc", "6a", 0, 0, 0.195], ["Se", "18b", 0.04, 0.3459, 0.2698]], "relaxed_in": "r²SCAN+rVV10", "starting_structure": "a calculated one from the Alexandria database"}, "ground_state": {"method": "r²SCAN+rVV10", "program": "dft", "energy_above_hull_meV_per_atom": 46, "magnetic_order": "none"}, "notes_on_the_results": {"notes": ["Every transition is moved up by 0.60 eV, which makes the least direct gap 2.51 eV, as in HSE06. The band gap in HSE06 is 2.40 eV, and without phonons nothing is absorbed between the two.", "The transition across r²SCAN+rVV10's least direct gap, at Γ, is weak: its Kane energy 2|p|²/m is 0.95 eV, as a mean over polarisations (0.00 across c and 2.9 along c). The first transition at that point whose mean Kane energy is 1 eV or more lies 0.36 eV higher.", "Some polarisation reaches 1 per μm at 2.52 eV, and at 2.67 eV all of them do, a spread of 0.15 eV. By axis, it is first reached at 2.67 eV across c and 2.52 eV along c.", "Up to 10 eV, the mean ε₂, smoothed by 0.1 eV, has peaks of 6.5 at 3.0 eV, 9.5 at 3.7 eV, 8.6 at 4.6 eV and 7.4 at 7.0 eV.", "The mean index rises by 0.4140 from 656 to 486 nm, for an Abbe number of 4.8, which doesn't count, since the crystal absorbs at or near those wavelengths.", "Sunlight (AM1.5G) offers 7.5 mA/cm² above the band gap of 2.40 eV, of which a film 500 nm thick on a mirror, with no reflection at its front, absorbs 5.4 by direct transitions. With only the radiative loss of a perfect absorber with that gap, a film's efficiency would be 10.3%.", "Spin–orbit coupling, which is left out, narrows the least direct gap by 0.12 eV, and may move the onsets by as much."]}, "run_times": {"this_property": ["HSE06 single point with band energies (10 atoms, 50 k-points, bands at 4 k-points): 88 s on 16 vCPUs (Intel Xeon).", "r²SCAN+rVV10 single point with independent-particle optics (10 atoms, 4×4×4 k-mesh, 138 bands, k·p interpolation between the k-points): 91 s on 4 vCPUs (Intel Xeon).", "r²SCAN+rVV10 single point with independent-particle optics (10 atoms, 4×4×4 k-mesh, 1 k-point for the optics, 39 empty bands): 68 s on 4 vCPUs (Intel Xeon).", "Together these used 34 vCPU-minutes."]}}